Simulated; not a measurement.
{"formula": "AgMgVO4", "space_group": "I-4", "property": "large polarons", "method": {"name": "r²SCAN, by Fröhlich's model and Feynman's solution of it, from the band masses, the Born charges and the vibrations at Γ", "program": "dft", "known_error": "In our tests on six simple semiconductors and halides, the electrons' coupling lay within 20% of the value that follows from measurements in five (listed by Devreese, arXiv:cond-mat/0004497) and was half of it in CuCl (whose measured phonon we took from memory), and holes, edges of d or f bands and compounds of Pb, Bi or Po weren't tested."}, "notes": ["Masses are in electron masses, at the polar phonons' energy from each band edge, and α is the Fröhlich coupling. The model leaves out short-range forces, which can trap a carrier whatever its α.", "Here k is in the reciprocal vectors of the cell that is given.", "The remaining notes are on the crystal's structure and ground state.", "r²SCAN puts Cu's and Ag's filled d levels too high, so such a compound's gap is typically 0.8 to 1.5 eV too narrow, and can close."], "caution": "Some of these results are doubtful; see the notes after them.", "structure": {"cell": {"a": 5.138, "c": 8.189}, "sites": [["Ag", "2a", 0, 0, 0], ["Mg", "2b", 0, 0, 0.5], ["V", "2c", 0, 0.5, 0.25], ["O", "8g", 0.157, 0.2772, 0.3706]], "relaxed_in": "r²SCAN", "starting_structure": "a calculated one from the Alexandria database"}, "values": {"electron_frohlich_coupling": 4.33, "electron_polaron_binding_meV": 221, "electron_polaron_mass_m_e": 7.7, "hole_frohlich_coupling": null, "hole_polaron_binding_meV": null, "hole_polaron_mass_m_e": null, "mean_longitudinal_polar_phonon_meV": 48}, "ground_state": {"method": "r²SCAN", "program": "dft", "energy_above_hull_meV_per_atom": 62, "magnetic_order": "none"}, "notes_on_the_results": {"notes": ["ε∞ is 3.42 and ε₀ is 6.83, and 1/ε∞ − 1/ε₀, as a mean over directions, is 0.145. The longitudinal polar modes that screen most lie between 12 and 113 meV. One mean stands for them only roughly.", "Electrons, at the zone-boundary point k = (0, 0, 1): the conductivity mass is 2.5, and α uses ⟨√m⟩² = 2.6. Summed over the polar modes, α is 4.33, and with a mean phonon of 48 meV the length √(ħ/2mω) is 5.6 Å. The polaron is bound by 221 meV, and its mass is 7.7. So heavy a carrier, with so short a length, may really be a small polaron, which this model doesn't describe.", "Holes, at a point near k = (0.27, 0.18, 1): the conductivity mass is 6.6, and α uses ⟨√m⟩² = 8.4. Summed over the polar modes, α is 7.78, and with a mean phonon of 48 meV the length √(ħ/2mω) is 3.1 Å. The polaron is bound by 448 meV, and its mass is 350. With the band's anisotropy, the coupling is taken to add to the polaron's mass as α = 8.72 would in a round band. By direction and band, the masses run from about 4.5 to 17 or more, so one mass stands for them only roughly. The polaron's binding and mass are unsure, since so strongly coupled a carrier may well trap itself and hop, which a large polaron's model doesn't describe. None of these numbers for the holes counts as a value, since in r²SCAN another valley at the zone-boundary point k = (0.5, 0.5, 0.5), or a flat stretch of the band, lies within 0.05 eV of their edge, and the model leaves that out.", "The remaining notes are on the crystal's structure and ground state.", "Another structure of this formula, one from the Materials Project in space group Pnma, lies 51 meV per atom below the crystal."]}, "run_times": {"this_property": ["r²SCAN DFPT Γ-point phonons, permittivity and Born charges with their ground state (7 atoms, 128 k-points, further k-points of its own for the field's response): 9 s on 16 vCPUs (AMD EPYC).", "r²SCAN single point with band energies, 6 runs (7 atoms, 5×5×5 k-mesh): from 2 s (bands at 1 k-point) to 9 s (bands at 197 k-points) on 4 vCPUs (AMD EPYC), summing to 24 s.", "Together these used 4.0 vCPU-minutes."]}}